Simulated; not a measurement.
{"formula": "MgAl2O4", "space_group": "Fd-3m", "property": "shifts of the vibrations at Γ with pressure", "method": {"name": "harmonic modes at Γ, from force constants by perturbation theory in r²SCAN, in cells with 2% less and more volume, with the shape and atoms relaxed", "program": "The DFT code, with our own scripts for the modes and their slopes", "known_error": "In our tests on 14 insulators without moments, half of 62 measured slopes, all under 10 cm⁻¹ per GPa, were met within 0.4, and nine in ten within 1.1."}, "notes": ["A Grüneisen parameter is −d ln ν/d ln V, and a slope is that times the frequency over the bulk modulus, both at zero pressure and 0 K.", "Polar modes are taken at their transverse frequencies.", "In our tests, two codes' Grüneisen parameters differed by up to 0.15 for lines above 170 cm⁻¹, and mostly by up to 0.4 for those from 90 to 150, and none under 90 was compared.", "The remaining notes are on the crystal's structure and ground state.", "The gap in r²SCAN is typically 20 to 30% too narrow, by our tests."], "structure": {"origin_choice": 2, "cell": {"a": 8.084}, "sites": [["Mg", "8a", 0.125, 0.125, 0.125], ["Al", "16d", 0.5, 0.5, 0.5], ["O", "32e", 0.2636, 0.2636, 0.2636]], "relaxed_in": "r²SCAN", "starting_structure": "a measured one from the Crystallography Open Database"}, "values": {"highest_mode_slope_cm-1_per_GPa": 4.3, "highest_mode_gruneisen_parameter": 1.13, "least_gruneisen_parameter_of_modes_from_50_cm-1": 0.24, "modes": [{"frequency_cm-1": 266, "symmetry": "T2u", "allowed_in": "neither Raman nor infrared", "gruneisen_parameter": 0.24, "slope_cm-1_per_GPa": 0.3, "kinetic_energy_and_motion": "Al 80%, O 20%"}, {"frequency_cm-1": 310, "symmetry": "T1u", "allowed_in": "infrared", "gruneisen_parameter": 0.49, "slope_cm-1_per_GPa": 0.8, "kinetic_energy_and_motion": "Mg 51%, Al 27%, O 22%"}, {"frequency_cm-1": 315, "symmetry": "T2g", "allowed_in": "Raman", "gruneisen_parameter": 0.82, "slope_cm-1_per_GPa": 1.3, "kinetic_energy_and_motion": "Mg 70%, O 30%"}, {"frequency_cm-1": 409, "symmetry": "Eg", "allowed_in": "Raman", "gruneisen_parameter": 1.26, "slope_cm-1_per_GPa": 2.6, "kinetic_energy_and_motion": "O 100%"}, {"frequency_cm-1": 477, "symmetry": "T1u", "allowed_in": "infrared", "gruneisen_parameter": 1.98, "slope_cm-1_per_GPa": 4.7, "kinetic_energy_and_motion": "Al 52%, O 43%; stretches Al–O"}, {"frequency_cm-1": 560, "symmetry": "T2g", "allowed_in": "Raman", "gruneisen_parameter": 1.49, "slope_cm-1_per_GPa": 4.2, "kinetic_energy_and_motion": "O 76%, Mg 24%; stretches Mg–O and Al–O"}, {"frequency_cm-1": 583, "symmetry": "T1u", "allowed_in": "infrared", "gruneisen_parameter": 1.11, "slope_cm-1_per_GPa": 3.2, "kinetic_energy_and_motion": "Al 46%, O 29%, Mg 25%"}, {"frequency_cm-1": 671, "symmetry": "T2g", "allowed_in": "Raman", "gruneisen_parameter": 1.33, "slope_cm-1_per_GPa": 4.4, "kinetic_energy_and_motion": "O 94%"}, {"frequency_cm-1": 675, "symmetry": "T1u", "allowed_in": "infrared", "gruneisen_parameter": 1.48, "slope_cm-1_per_GPa": 5.0, "kinetic_energy_and_motion": "O 61%, Al 37%; stretches Al–O"}, {"frequency_cm-1": 769, "symmetry": "A1g", "allowed_in": "Raman", "gruneisen_parameter": 1.13, "slope_cm-1_per_GPa": 4.3, "kinetic_energy_and_motion": "O 100%; stretches Mg–O and Al–O"}], "other_modes_as_cm-1_and_gruneisen_parameter": [[345, 1.68], [395, 1.48], [459, 1.93], [604, 1.01], [662, 1.19], [754, 1.06]], "bulk_modulus_GPa": 201}, "measured": ["The measured highest Raman-active phonon that isn't an LO mode is 768 cm⁻¹, at room temperature, by Raman spectroscopy, on a single crystal (D’Ippolito et al., Journal of Raman Spectroscopy, 2015).", "A measured frequency includes anharmonicity, which a harmonic one leaves out, and a mode that the measurement doesn't see can lie higher.", "Measured: bulk modulus 195 GPa (spinel, isothermal).", "Measured: bulk modulus 193 GPa (normal spinel, literature compression study).", "Measured: bulk modulus 194 GPa (spinel, high-pressure structure study)."], "ground_state": {"method": "r²SCAN", "program": "dft", "energy_above_hull_meV_per_atom": 0, "magnetic_order": "none"}, "notes_on_the_results": {"notes": ["A separate calculation of its harmonic spectrum, by frozen waves, found no imaginary mode at its own wavevectors."]}, "run_times": {"this_property": ["r²SCAN relaxation in a fixed cell, 3 runs (14 atoms, 7×7×7 k-mesh): from 7 s (1 step) to 18 s (3 steps) on 4 vCPUs (Intel Xeon), summing to 43 s.", "r²SCAN DFPT Γ-point phonons with their ground state, 3 runs (14 atoms, 4×4×4 k-mesh): 36 to 37 s each on 4 vCPUs (AMD EPYC), summing to 1.8 min.", "Together these used 10 vCPU-minutes."]}}